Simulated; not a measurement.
{"formula": "K4GaCl5", "space_group": "I4/m", "property": "spin–orbit splittings at the band edges", "method": {"name": "r²SCAN with spin–orbit coupling", "program": "dft", "known_error": "In our tests on 11 semiconductors with no atom heavier than tellurium, r²SCAN's split-off energies were typically 5% under the measured ones (in Carrier and Wei, arXiv:cond-mat/0403409), while its gaps are usually too narrow, and its spin splittings have had only one test against measurement (Sakano et al., arXiv:1205.3005)."}, "notes": ["The bands, and so the gap, were made self-consistent with spin–orbit coupling, with no atom moved.", "The crystal has an inversion, which with time reversal keeps every level twofold, so no band's spins are split.", "Coordinates of k are in the reciprocal axes of the conventional cell.", "The remaining notes are on the crystal's structure and ground state.", "The gap of a halide in r²SCAN+rVV10 is typically 25 to 35% too narrow, by our tests."], "structure": {"cell": {"a": 9.78, "c": 6.188}, "sites": [["K", "8h", 0.2015, 0.4003, 0], ["Ga", "2a", 0, 0, 0], ["Cl", "2b", 0, 0, 0.5], ["Cl", "8h", 0.0974, 0.7043, 0]], "relaxed_in": "r²SCAN+rVV10", "starting_structure": "a calculated one, made by putting other elements into a structure from the Materials Project or the Crystallography Open Database and relaxing it with the learned potential PET-OMat"}, "values": {"r²SCAN_gap_without_the_coupling_eV": 3.88, "r²SCAN_gap_with_the_coupling_eV": 3.87, "valence_top_at": "zone-boundary point k = (0.5, 0.5, 0.5)", "conduction_bottom_at": "zone-boundary point k = (0.5, 0, 0.5)", "valence_spin_splitting_meV": 0, "valence_spin_splitting_coefficient_α_eV_Å": 0, "conduction_spin_splitting_meV": 0, "conduction_spin_splitting_coefficient_α_eV_Å": 0}, "ground_state": {"method": "r²SCAN+rVV10", "program": "dft", "energy_above_hull_meV_per_atom": 70, "magnetic_order": "none"}, "notes_on_the_results": {"notes": ["Without the coupling, neither edge is a threefold level that lies clear of the other bands, so no split-off energy is given."]}, "run_times": {"this_property": ["r²SCAN single point, 2 runs (10 atoms): 9 s (32 k-points) and 13 s (160 k-points) on 4 vCPUs (Intel Xeon).", "r²SCAN single point with band energies, 2 runs (10 atoms, 32 k-points): 11 s (bands at 26 k-points) and 18 s (bands at 47 k-points) on 4 vCPUs (Intel Xeon).", "r²SCAN+SOC single point with band energies (10 atoms, 32 k-points, with a search for the band edges over many further k-points): 31 s on 16 vCPUs (Intel Xeon).", "Together these used 12 vCPU-minutes."]}}